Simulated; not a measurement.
{"material": "amorphous Al₄₂Y₃₂Hf₂₆ oxynitride with 35% N", "nominal_atomic_percent": {"Al": 17.59, "Hf": 10.89, "N": 20.34, "O": 37.77, "Y": 13.4}, "how_its_cells_were_made": "The learned potential PET-MAD-S 1.6 cooled 6 melts of about 98 atoms (starting temperature 4200 to 4500 K) at 91 to 99 K/ps, with its pressure corrected to DFT's, to 45% of their starting temperature, and then to 300 K in a few ps. VASP, in r²SCAN+rVV10 without spin, then relaxed each glass's atoms and volume at 0 K. Springs kept the hot anions from pairing. So fast a quench leaves more disorder than a real glass has, and the composition may really crystallise or unmix.", "cells": 6, "density": {"method": "The volume that VASP's r²SCAN+rVV10 gave after the learned potential's quench.", "known_error": "It was 4% from the measured density (root mean square) in 45 oxide glasses and dense films.", "g_per_cm3": 5.76}, "thermal_conductivity": {"method": "Calculated by the harmonic theory of Allen and Feldman, in r²SCAN+rVV10 without spin, by our plane-wave PAW DFT code. That relaxed each cell's atoms again at its volume, to 0.003 eV/Å, and found its force constants by perturbation theory, at 500 eV and Γ. They were interpolated to 4×4×4 wavevectors, with the long-ranged forces of the Born charges. A mode's diffusivity sums its couplings to the others by the heat flux, and we gave that sum's delta function a Gaussian's standard deviation of 1.2 to 1.3 meV, which is four spacings of the lower half of the modes. The modes have Bose–Einstein statistics, and the structure is frozen at every temperature. Anharmonicity, the long free paths of sound waves, any electrons' heat and a film's interfaces are left out.", "known_error": "It usually reads low, and it failed its check on films. For about 55 bulk oxide glasses at room temperature, it gave a median 0.8 of the measured value, and 0.65 to 1.1 for eight in ten. About a quarter of those were measured as diffusivities, which we multiplied by our own heat capacities. For 19 oxide and nitride films the median was 0.8 too, but that range was 0.5 to 1.6, and it predicted the changes between one laboratory's films no better than assuming none. In–Zn and In–Ga–Zn oxides read 0.45 to 0.75, and no oxide of Hf or Zr could be checked. Other temperatures are nearly unchecked, and the cold values can be much lower still, as Si₃N₄'s was at 100 K.", "numerical_tests": "In tests on three to fourteen oxide cells each, other k-points, a higher cutoff or HSE06 moved the value at 300 K by under 2%. Twice the atoms moved Al₂O₃'s by 2%, and SiO₂'s by −1 ± 8%. VASP's force constants, with our own sum, agreed within 3% in two cells.", "at_300_k_w_per_m_k": 0.781, "its_standard_error_over_the_cells": 0.009, "by_cell_at_300_k_w_per_m_k": {"1": 0.803, "2": 0.795, "3": 0.774, "4": 0.756, "5": 0.8, "6": 0.756}, "thermal_diffusivity_at_300_k_mm2_per_s": 0.339, "by_temperature_w_per_m_k": {"100 K": 0.367, "150 K": 0.517, "200 K": 0.632, "250 K": 0.718, "300 K": 0.781, "400 K": 0.861, "500 K": 0.907, "600 K": 0.934}}, "minimum_thermal_conductivity": {"method": "Cahill and Pohl's formula, for comparison, with the speeds of sound from Voigt's averages of VASP's r²SCAN+rVV10 elastic constants. For those a learned potential proposed how the ions follow a strain.", "known_error": "For about 75 oxides and nitrides, the value at 300 K was a median 1.0 times the measured one, and 0.7 to 1.6 for eight in ten. Such cells' Young's moduli average about a fifth under the measured ones, so the speeds are probably a tenth low.", "longitudinal_and_transverse_speeds_km_per_s": [5.7, 3.04], "at_300_k_w_per_m_k": 1.0, "at_high_temperature_w_per_m_k": 1.2}, "thermodynamics": {"method": "Our harmonic sums over the same r²SCAN+rVV10 modes of our DFT code, at constant volume.", "known_error": "They weren't checked against measurements. They leave out anharmonicity, expansion, the glass transition and the configurational entropy.", "heat_capacity_j_per_g_k": {"100 K": 0.155, "150 K": 0.238, "200 K": 0.307, "250 K": 0.36, "300 K": 0.4, "400 K": 0.452, "500 K": 0.483, "600 K": 0.502}, "vibrational_entropy_at_300_k_j_per_k_and_mole_of_atoms": 18.1, "zero_point_energy_mev_per_atom": 74.5}, "vibrations": {"method": "Our sums over the same harmonic r²SCAN+rVV10 modes and Allen–Feldman diffusivities of our DFT code, with the cells pooled. A participation ratio is 1 where all atoms share a mode's energy equally.", "known_error": "They weren't checked against measurements. In four cells of various glasses, VASP's wavenumbers agreed within about 5 cm⁻¹ (root mean square). So small a cell describes the lowest band poorly, and overstates a localised mode's participation ratio.", "columns": ["per cent of the modes", "their mean diffusivity in mm²/s", "per cent of the conductivity at 300 K", "their mean participation ratio at Γ", "per cent of the infrared intensity at Γ, by the Born charges of every cell"], "by_wavenumber_per_cm": {"0 to 100": [7.3, 0.616, 18.1, 0.2, 0.8], "100 to 200": [17.5, 0.381, 26.0, 0.26, 4.6], "200 to 300": [14.9, 0.3, 16.2, 0.38, 12.0], "300 to 400": [13.7, 0.284, 12.6, 0.37, 15.2], "400 to 500": [13.2, 0.306, 11.3, 0.34, 20.1], "500 to 600": [11.1, 0.285, 7.5, 0.31, 16.2], "600 to 700": [9.1, 0.267, 4.7, 0.25, 14.5], "700 to 800": [7.5, 0.224, 2.6, 0.19, 9.9], "800 to 900": [4.9, 0.157, 0.9, 0.1, 5.3], "900 to 1000": [0.9, 0.085, 0.1, 0.04, 1.3], "1000 to 1100": [0.1, 0.003, 0.0, 0.02, 0.1]}}, "dielectric_response": {"method": "Perturbation theory in r²SCAN+rVV10 by our DFT code, on a shifted 2×2×2 mesh, with the ions' part from the harmonic modes at Γ. One soft mode can dominate that part in a cell, so these are medians over every cell.", "known_error": "These weren't themselves checked against measurements. In 356 oxide cells both constants were a median 2% above those of a method in VASP, whose static constant erred by about 25% against measured oxides. That one was 1.6 to 1.8 times too high for five of nine films with much La or Zr, and only 0.4 to 0.6 of the four highest measured constants, those of Nb₂O₅, SrTa₂O₆, LaLuO₃ and a bismuth borate.", "electronic_dielectric_constant": 4.39, "static_dielectric_constant": 16.3, "mean_born_charges_e": {"Al": 2.7, "Hf": 4.4, "N": -2.78, "O": -2.35, "Y": 3.75}}, "run_times": ["r²SCAN+rVV10 relaxation, perturbation theory with a field and Allen–Feldman sums in our DFT code, 6 runs (98 to 100 atoms): 535 to 638 s each on 16 vCPUs (AMD EPYC)."]}